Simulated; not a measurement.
{"formula": "Ba2MgPd4Bi3", "space_group": "P-4m2", "property": "orbital make-up of the electronic states", "method": {"name": "r²SCAN+rVV10, with Löwdin's projections of the states", "program": "our DFT code", "known_error": "In our tests on 61 crystals, our DFT code and VASP agreed within 0.05 eV on a centre and 1 point on a share nine times in ten, but another choice of orbitals often changes a share by 10 to 60% of itself, and typically moves a centre by 0.1 eV, or by 0.3 for an early metal's d and 0.7 for a metal's p."}, "notes": ["Our DFT code projects the states on free atoms' orbitals, made orthogonal by Löwdin's method, and our own script averages over energy, so counts and shares are approximate.", "A shell's centre is the mean energy of the middle 80% of its filled states, over all its element's atoms, and its marks are the means around their 10% and 90% points. Its count includes its share of the bonds, so a formally empty shell has one too.", "Energies are from the Fermi level, and states are counted down to −12 eV, or −17 for Ba 5p, Bi 6s and Bi 6p. A shell may have gaps between its marks, so its centre is a mean and needn't be a level. Weight in a distant band can pull a mark far out, and the centre too.", "Densities of states are of both spins, and are converged to about 5%, except beside narrow peaks and in dips. Those at the Fermi level are averaged over about 0.1 eV, so beside a steep edge they take in its tail.", "The rest of the states lies in shells that aren't named, such as most elements' outer s, or in no orbital, as between the atoms. Most metals' empty p shells aren't projected on, so their neighbours' counts and shares take in part of that weight.", "The empty d shell of Ba is projected on for the shares, and not for the counts.", "The d shell of Ba is wide enough to take in part of the neighbours' states, so its weight at the Fermi level can be too high.", "These states are calculated without spin–orbit coupling, which would split Ba 5p and Bi 6p."], "structure": {"cell": {"a": 4.797, "c": 10.963}, "sites": [["Ba", "2g", 0, 0.5, 0.2596], ["Mg", "1a", 0, 0, 0], ["Pd", "1c", 0.5, 0.5, 0.5], ["Pd", "1d", 0, 0, 0.5], ["Pd", "2g", 0, 0.5, 0.8783], ["Bi", "1b", 0.5, 0.5, 0], ["Bi", "2g", 0, 0.5, 0.6263]], "relaxed_in": "r²SCAN+rVV10", "starting_structure": "a calculated one from the Alexandria database"}, "values": {"filled_shells": {"Ba 5p": {"electrons_per_atom": 6.0, "centre_eV": -13.64, "lower_mark_eV": -13.8, "upper_mark_eV": -13.0}, "Pd 4d": {"electrons_per_atom": 9.5, "centre_eV": -2.96, "lower_mark_eV": -4.1, "upper_mark_eV": -1.7}, "Bi 6s": {"electrons_per_atom": 1.7, "centre_eV": -11.21, "lower_mark_eV": -11.9, "upper_mark_eV": -6.9}, "Bi 6p": {"electrons_per_atom": 3.9, "centre_eV": -2.87, "lower_mark_eV": -4.8, "upper_mark_eV": -0.5}}, "states_at_the_fermi_level_per_eV_per_atom": 0.48, "mean_states_per_eV_per_atom_in_ranges_from_the_fermi_level": {"−1.5 to 0 eV": 0.57, "−0.3 to 0 eV": 0.47, "0 to 0.3 eV": 0.42, "0 to 1.5 eV": 0.39}, "shares_at_the_fermi_level_percent": {"Bi 6p": 38, "Pd 4d": 26, "Ba 5d": 22, "Bi 6s": 2, "the rest": 12}, "states_at_the_fermi_level_per_eV_per_atom_of_its_element": {"Ba 5d": 0.53, "Pd 4d": 0.31, "Bi 6s": 0.035, "Bi 6p": 0.61}}, "ground_state": {"method": "r²SCAN+rVV10", "program": "our DFT code", "energy_above_hull_meV_per_atom": 54, "magnetic_order": "none"}, "notes_on_the_results": {"notes": ["Within 1.5 eV of the Fermi level the density of states, per eV and atom and averaged over about 0.1 eV, is highest (0.74) at −1.00 eV. Within 1.5 eV of the Fermi level it is lowest (0.27) at the upper end of that range."]}, "run_times": {"this_property": ["Our DFT code, r²SCAN+rVV10 single point with density of states, 2 runs (10 atoms, 256 k-points, 1,176-point k-mesh for the density of states): 41 to 43 s each on 16 vCPUs (AMD EPYC).", "Of these, the runs added for the analysis of the shells (methods run: r²SCAN+rVV10) used 11 vCPU-minutes.", "Of these, the runs added for the analysis of the Fermi level (methods run: r²SCAN+rVV10) used 11 vCPU-minutes.", "A calculation may also rest on runs that weren't added for it."]}}